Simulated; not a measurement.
{"material": "amorphous Co₇₃Zr₂₀Cr₇", "nominal_atomic_percent": {"Co": 73.0, "Cr": 7.0, "Zr": 20.0}, "how_its_cells_were_made": "The learned potential PET-OMat-S 1.0 cooled 4 melts of about 100 atoms (starting temperature 1700 to 1900 K) at 13 to 15 K/ps, with its pressure corrected to DFT's, to 45% of their starting temperature, and then to 300 K in a few ps. VASP, in r²SCAN at one k-point, with collinear spin from a ferromagnetic start, then relaxed each glass's atoms and volume at 0 K. So fast a quench leaves more disorder than a real glass has, and the composition may really crystallise or unmix.", "cell": "Number 3 of 4. One cell's values scatter about the glass's.", "atoms_in_the_cell": {"Co": 72, "Cr": 7, "Zr": 20}, "structure": {"method": "A learned potential's quench, relaxed in r²SCAN by VASP.", "cubic_cell_side_angstrom": 10.966, "positions_angstrom": {"Co": [[10.82, 6.46, 9.37], [9.66, 2.55, 3.17], [7.83, 2.98, 9.3], [9.93, 0.21, 4.46], [5.19, 10.2, 8.17], [5.25, 4.19, 2.58], [5.21, 8.13, 1.02], [2.02, 6.91, 3.42], [2.02, 5.77, 10.21], [2.28, 1.93, 1.31], [1.79, 7.21, 8.15], [9.38, 4.96, 8.33], [3.15, 0.56, 10.55], [7.43, 7.11, 0.2], [8.03, 0.69, 8.67], [9.46, 9.95, 1.05], [3.62, 3.93, 4.39], [0.78, 7.11, 5.84], [5.69, 7.62, 5.83], [4.86, 9.73, 10.24], [1.33, 8.0, 10.37], [6.69, 6.47, 2.28], [10.53, 4.98, 2.83], [9.98, 8.05, 10.9], [7.69, 10.1, 4.75], [6.74, 3.74, 0.45], [8.13, 0.29, 2.67], [0.93, 2.98, 3.61], [0.33, 4.17, 10.02], [3.96, 1.99, 3.0], [5.37, 3.73, 9.09], [3.04, 10.75, 6.43], [8.55, 7.3, 9.13], [4.5, 2.83, 0.79], [3.5, 8.48, 5.02], [3.75, 10.65, 4.05], [4.09, 1.57, 5.36], [5.96, 0.55, 4.09], [9.86, 7.1, 7.14], [2.51, 10.79, 2.12], [5.63, 8.81, 3.67], [10.34, 2.21, 5.49], [0.65, 8.57, 1.78], [6.55, 2.12, 2.29], [2.75, 7.07, 1.1], [9.98, 9.1, 5.76], [3.76, 1.25, 8.03], [0.62, 1.84, 10.52], [2.68, 9.63, 8.96], [3.62, 7.53, 9.71], [9.61, 9.23, 3.25], [3.28, 5.18, 8.38], [1.35, 4.98, 4.59], [9.04, 0.4, 6.62], [4.03, 8.34, 7.41], [10.68, 7.07, 3.76], [0.53, 0.27, 6.37], [1.66, 9.04, 6.83], [3.04, 9.25, 0.47], [7.62, 6.39, 6.97], [0.44, 6.26, 1.04], [9.85, 0.23, 10.03], [5.88, 2.91, 4.55], [9.18, 7.23, 1.98], [7.43, 8.91, 2.15], [1.81, 1.04, 4.38], [0.02, 3.37, 1.24], [8.03, 1.8, 4.68], [1.47, 0.61, 8.51], [3.44, 8.69, 2.67], [0.93, 5.04, 7.73], [5.24, 9.93, 5.76]], "Cr": [[4.6, 3.61, 6.8], [5.37, 5.93, 7.71], [6.0, 7.74, 9.11], [7.11, 5.29, 9.23], [0.94, 10.35, 10.89], [6.01, 5.35, 4.94], [4.4, 6.45, 3.12]], "Zr": [[4.88, 5.59, 0.09], [1.2, 9.42, 4.25], [10.6, 9.3, 8.47], [7.87, 4.32, 3.05], [9.11, 5.14, 0.17], [7.5, 3.75, 6.81], [0.06, 0.63, 2.17], [2.44, 4.52, 1.94], [6.28, 1.11, 6.74], [2.78, 3.11, 9.65], [10.07, 4.8, 5.62], [7.58, 9.11, 7.21], [10.27, 2.39, 8.21], [5.72, 1.41, 9.95], [7.49, 9.68, 10.42], [8.68, 1.96, 0.56], [5.24, 10.81, 1.7], [8.06, 7.35, 4.48], [3.2, 6.06, 5.92], [1.92, 2.87, 6.42]]}}, "density": {"method": "The volume that VASP's r²SCAN gave after the learned potential's quench.", "known_error": "Against 31 measured amorphous metals it was 3% high on average, and its root-mean-square error in a change was 9%.", "g_per_cm3": 8.1}}